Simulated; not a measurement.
{"formula": "Al5O3N3", "space_group": "Pmm2", "property": "dielectric response", "method": {"name": "r²SCAN perturbation theory, at 0 K", "program": "dft", "known_error": "In our tests against measurements, in r²SCAN, electronic permittivities of main-group and closed-shell compounds were typically 4% too high (65 crystals), and static ones under 20 were 4% off (85, mostly measured at room temperature)."}, "notes": ["The indices and the reflectance, at normal incidence, hold well below the gap and above the vibrations, and the polarisability is by Clausius and Mossotti's relation. A single permittivity is a mean over directions, and the single index and the reflectance follow from the mean electronic permittivity. The principal indices are listed lowest first, and the birefringence is their spread.", "Tensors have x along a and y in the plane of a and b, and a Born tensor is that of the atom at its site's listed position, with a row for each direction of the field. An element's sites are numbered in the structure's order.", "The listed frequencies are harmonic, at Γ and transverse, with each degenerate set given once. Stability away from Γ wasn't calculated.", "The static permittivity is for a cell that keeps its shape, so it leaves out any part from a piezoelectric strain.", "The remaining notes are on the crystal's structure and ground state.", "The gap in r²SCAN is typically 20 to 30% too narrow, by our tests."], "structure": {"cell": {"a": 3.059, "b": 9.286, "c": 4.369}, "sites": [["Al", "1a", 0, 0, 0], ["Al", "2g", 0, 0.3354, 0.0098], ["Al", "2h", 0.5, 0.1653, 0.5042], ["O", "1b", 0, 0.5, 0.8452], ["O", "2h", 0.5, 0.3075, 0.2291], ["N", "1c", 0.5, 0, 0.2529], ["N", "2g", 0, 0.1696, 0.7497]], "relaxed_in": "r²SCAN", "starting_structure": "a calculated one from the Alexandria database"}, "values": {"static_permittivity": 6.7, "electronic_permittivity": 3.36, "ionic_permittivity": 3.34, "refractive_index": 1.83, "principal_refractive_indices": [1.799, 1.839, 1.857], "birefringence": 0.058, "reflectance_below_the_gap": 0.086, "electronic_polarisability_Å3_per_formula_unit": 13.0, "static_permittivity_tensor": [[7.93, 0, 0], [0, 5.78, 0], [0, 0, 6.38]], "electronic_permittivity_tensor": [[3.45, 0, 0], [0, 3.24, 0], [0, 0, 3.38]], "born_charges_e": [{"site": "Al1", "mean": 2.36, "tensor": [[2.54, 0, 0], [0, 2.0, 0], [0, 0, 2.53]]}, {"site": "Al2", "mean": 2.71, "tensor": [[2.72, 0, 0], [0, 3.16, -0.13], [0, 0.19, 2.25]]}, {"site": "Al3", "mean": 2.43, "tensor": [[2.57, 0, 0], [0, 2.02, 0.01], [0, 0.08, 2.71]]}, {"site": "O1", "mean": -1.85, "tensor": [[-1.4, 0, 0], [0, -2.92, 0], [0, 0, -1.23]]}, {"site": "O2", "mean": -1.95, "tensor": [[-2.12, 0, 0], [0, -1.77, 0.44], [0, 0.34, -1.96]]}, {"site": "N1", "mean": -2.33, "tensor": [[-2.57, 0, 0], [0, -1.88, 0], [0, 0, -2.55]]}, {"site": "N2", "mean": -2.28, "tensor": [[-2.45, 0, 0], [0, -2.01, -0.06], [0, -0.1, -2.38]]}], "infrared_active_frequencies_cm-1": [165, 181, 234, 245, 308, 335, 341, 373, 409, 424, 470, 519, 571, 620, 656, 662, 676, 693, 698, 699, 714, 719, 731, 783, 851, 1026], "permittivity_that_each_adds": [0.33, 0.0, 0.24, 0.01, 0.03, 0.09, 0.01, 0.04, 0.03, 0.06, 0.18, 0.03, 0.07, 0.29, 0.12, 0.3, 0.52, 0.01, 0.08, 0.08, 0.33, 0.25, 0.05, 0.11, 0.03, 0.07], "other_optical_frequencies_cm-1": [118, 298, 621, 709], "highest_polar_longitudinal_frequency_cm-1": 1083}, "ground_state": {"method": "r²SCAN", "program": "dft", "energy_above_hull_meV_per_atom": 117, "magnetic_order": "none"}, "notes_on_the_results": {"notes": ["Of the 3.34 that the ions add to the mean permittivity, 0.52 comes from the vibration at 676 cm⁻¹ (kinetic energy 62% N and 32% Al), 0.33 from that at 714 cm⁻¹ (72% N and 27% Al) and 0.33 from that at 165 cm⁻¹ (64% O, 26% Al and 10% N). The polar vibrations' mean frequency, weighted by what each adds and taken over inverse squares, is 371 cm⁻¹.", "The lowest optical vibration's kinetic energy is 65% Al, 24% O and 11% N, and the highest one's 68% O and 28% Al."]}, "run_times": {"this_property": ["r²SCAN DFPT Γ-point phonons, permittivity and Born charges with their ground state (11 atoms, 72 k-points, further k-points of its own for the field's response): 29 s on 16 vCPUs (AMD EPYC)."]}}